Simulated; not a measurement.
{"property": "XPS core-level shifts at a defect", "host": "wurtzite AlN", "formula": "AlN", "space_group": "P6_3mc", "defect": "O on a site of N next to a vacancy of N", "symbol": "O_N–v_N(-2)", "charge": -2, "series": ["Core-level shifts of O in wurtzite AlN", "Core-level shifts of the host's atoms around a guest on a site of N next to a vacancy of N in wurtzite AlN"], "method": "Every value is calculated by DFT, and not measured, in the plane-wave PAW program VASP 6.6.1. The cell has 160 sites, on a lattice from r²SCAN in our DFT code, with one mean-value k-point, a cutoff of 410 eV and the PAW files Al_GW, N and O. The start is the lowest state of this charge in an earlier search of many sites, shapes and spins, in r²SCAN and HSE06. Its relaxation is in the meta-GGA r²SCAN, as a closed shell. That state's bonds, charges and core levels are used to choose at most three atoms, within 5.5 Å of the defect. On that structure, r²SCAN, the screened hybrid HSE06 and the GGA PBEsol give each one's binding energy as the difference of two total energies (ΔSCF), without and with a whole core hole. Its electron leaves the cell, the valence electrons relax, and the atoms and the other core electrons are held. The hole has no spin, and there is no spin–orbit coupling. Such an energy holds a constant of the PAW file, so only its shift is given, from a reference in the same supercell. Our own code aligns each cell with the perfect one by its far atoms' core levels, and takes out the potential of a charged defect's images, as Kumagai and Oba's point charges (Phys. Rev. B 89, 195205) in the crystal's calculated static permittivity. Bader charges are from critic2, with the smooth valence density summed in the whole density's basins, so they can differ from all-electron ones. The warm-ups start from neutral atoms' density, which in a charged cell draws a harmless warning from VASP's mixer (BRMIX).", "definitions": "A positive shift is to a higher binding energy. It's that between two peaks of one sample, with one Fermi level, in the limit of few defects. A defect that moves the Fermi level also moves all the peaks together, which isn't counted. A charged defect's own potential is counted, with no screening by free carriers or by a nearby defect of the other sign. The initial-state part is from the Kohn–Sham core level in the ground state, and the screening part is the rest, which is negative where the electrons screen the hole better than at the reference. The final state is the one that an SCF with a closed shell reached, and there are no satellites, widths or intensities. Few atoms lie beside a dilute defect, so a shift doesn't show that its peak could be seen. A small v is a vacancy.", "lab_check": "This method missed its lab check, whose mark was a mean miss of 25%. On 36 shifts of a host's atom with one or two known bonds changed, r²SCAN's mean miss was 0.63 eV, or 56% of the measured shifts' mean size (59% in HSE06 and 52% in PBEsol). Of the 34 that were measured at 0.3 eV or more, it gave 33 the right sign and 1 almost no shift, but it gave the smaller shift of Si–H in silicon the wrong sign. All are lines of O, C, Si, Ge or As, so no metal's line was checked, and none was measured at a lone defect in a bulk crystal. They are of the same bond at a surface, at an interface or in a film, where its strain, screening and charge differ. Our shift was too large in 13 of the 14 where our defect was charged (mostly O–H), and too small in 15 of the 22 where it was neutral. On 6 shifts between two forms of a guest, mostly in heavily doped or implanted samples, r²SCAN's mean miss was 2.55 eV (89%), with every sign right. Most of that miss is from two shifts in SiO₂ between forms of opposite charge, which it made about 2.5 times too large.", "known_error": "In our tests in r²SCAN, a cell about twice as large moved 35 shifts at 16 charged defects by a mean 0.02 eV (1.5% of their mean size) and at most 0.08, and 12 shifts at 6 neutral ones by a mean 0.04 eV (6%) and at most 0.15, at a deep defect in silicon. A cutoff of 600 eV with harder PAW files for the light elements moved 20 shifts by a mean 0.01 eV (0.7%). Like atoms' core levels in the perfect cells differ by up to 0.04 eV, and mostly by under 0.01, so a shift of under 0.1 eV means little. Searching 61 defects again, with three times the random moves, found a lower state at 7 of their 183 stable charges (4%).", "notes": ["In our tests on a few gas molecules, the frozen core of this PAW file for Al put two Al 2p shifts a mean 0.15 eV (12%) off all-electron ΔSCF's in PySCF."], "lines": [{"line": "O 1s", "atom": "O1", "which": "the defect's own O", "neighbours_in_r²SCAN": "3 Al at 1.80 to 1.90 Å", "Bader_charge_in_r²SCAN_e": -1.74, "against": "the line of O_N(+1) in the same crystal", "shift_eV": {"r²SCAN": -2.84, "HSE06": -2.85, "PBEsol": -2.7}, "agreement_between_methods": "The three methods agree on the sign. They span 0.15 eV, or 5% of their mean size.", "parts_in_r²SCAN_eV": {"initial_state": -2.73, "screening": -0.11}, "alignment_and_images_included_in_r²SCAN_eV": -1.22, "reference_sites_in_r²SCAN": [{"neighbours": "4 Al at 1.95 to 1.98 Å", "Bader_charge_e": -1.74}]}, {"line": "Al 2p", "atom": "Al2", "which": "the Al whose bonds the defect changes most, or one of several such, which is on or near a site of its own, 1.3 Å from the nearest part of the defect", "neighbours_in_r²SCAN": "2 N at 2.09 to 2.11 Å, 3 Al at 2.53 to 2.54 Å and 1 O at 2.59 Å", "Bader_charge_in_r²SCAN_e": 1.62, "against": "the line of Al in the perfect crystal", "shift_eV": {"r²SCAN": -2.61, "HSE06": -2.52, "PBEsol": -2.34}, "agreement_between_methods": "The three methods agree on the sign. They span 0.27 eV, or 11% of their mean size.", "parts_in_r²SCAN_eV": {"initial_state": -1.73, "screening": -0.88}, "alignment_and_images_included_in_r²SCAN_eV": -0.82, "reference_sites_in_r²SCAN": [{"neighbours": "4 N at 1.89 to 1.90 Å", "Bader_charge_e": 2.4}]}, {"line": "N 1s", "atom": "N19", "which": "of the N at and around the defect, the one with the largest initial-state shift, which is on or near a site of its own, 3.2 Å from the nearest part of the defect", "neighbours_in_r²SCAN": "4 Al at 1.83 to 1.91 Å", "Bader_charge_in_r²SCAN_e": -2.43, "against": "the line of N in the perfect crystal", "note": "With the hole the far atoms feel only part of the charge that they do of a hole in the perfect crystal (69% in PBEsol). So some charge may have fallen towards that hole, or another final state may lie close by, and this shift is less sure.", "shift_eV": {"r²SCAN": -1.43, "HSE06": -1.44, "PBEsol": -1.37}, "agreement_between_methods": "The three methods agree on the sign. They span 0.07 eV, or 5% of their mean size.", "parts_in_r²SCAN_eV": {"initial_state": -1.28, "screening": -0.15}, "alignment_and_images_included_in_r²SCAN_eV": -0.77, "reference_sites_in_r²SCAN": [{"neighbours": "4 Al at 1.89 to 1.90 Å", "Bader_charge_e": -2.4}]}], "structure_in_r²SCAN": {"shape": "One O lies 0.38 Å from a 4-fold site of N, with 3 Al at 1.80 to 1.90 Å. A 4-fold site of N is empty, 3.43 Å from the O. Of the host's other atoms, these have drawn together: Al–Al from 3.11 to 2.54 Å, Al–Al from 3.07 to 2.53 Å and Al–Al from 3.11 to 2.54 Å.", "largest_force_eV_per_Å": 0.03, "triplet_above_the_closed_shell_at_this_structure_and_k_point_eV": 0.71, "nearest_and_most_shifted_atoms": {"columns": "atom, x, y and z (Å from the defect's middle), Bader charge (e), and initial-state shift (eV; Al 2p, N 1s and O 1s) from its own site in the perfect crystal, or for one of the defect's own atoms from its reference", "rows": ["O1 0.830 -0.480 1.424 -1.74 -2.73", "Al2 0.271 -0.158 -1.083 +1.62 -1.73", "Al3 2.318 0.494 1.706 +2.41 -0.40", "Al4 0.730 -2.256 1.708 +2.41 -0.40", "Al5 -0.647 2.197 -0.807 +1.24 -1.39", "Al6 -2.229 -0.536 -0.811 +1.23 -1.39", "Al7 -0.817 0.472 -3.281 +1.24 -1.40", "Al8 -0.814 0.468 1.411 +2.36 -0.53", "Al9 0.713 -0.414 4.110 +2.40 -0.60", "N10 2.304 0.491 3.596 -2.40 -0.68", "N11 0.725 -2.243 3.596 -2.40 -0.69", "N12 -0.825 0.473 3.493 -2.38 -0.94", "N13 2.272 -3.098 1.063 -2.40 -0.59", "N14 3.823 -0.416 1.068 -2.40 -0.58", "N15 -2.310 3.123 -1.403 -2.40 -0.68", "N16 -3.862 0.442 -1.407 -2.40 -0.68", "N17 -2.461 -0.460 1.143 -2.43 -1.22", "N18 -0.832 2.360 1.146 -2.43 -1.22", "N19 -2.458 -2.332 -1.432 -2.43 -1.28", "N20 0.794 3.296 -1.427 -2.43 -1.26"]}, "references": {"O_N(+1)": "One O lies on a 4-fold site of N, with 4 Al at 1.95 to 1.98 Å."}, "primitive_cell_Å": ["3.1071 0.0000 0.0000", "-1.5536 2.6908 0.0000", "0.0000 0.0000 4.9789"], "supercell_matrix": [[-4, 0, 0], [1, -2, 2], [2, 5, 0]], "nearest_image_Å": 12.4}, "run_times": ["r²SCAN relaxation in VASP, with core levels and a triplet's single point, 2 runs (159 to 160 atoms): 496 to 544 s each on 16 vCPUs (AMD EPYC, Intel Xeon).", "r²SCAN relaxation of the perfect cell in VASP, with core levels (160 atoms): 205 s on 16 vCPUs (AMD EPYC).", "r²SCAN single point in VASP, and its Bader charges in critic2, 3 runs (159 to 160 atoms): 224 to 245 s each on 16 vCPUs (AMD EPYC).", "r²SCAN single points without a core hole and with each, in VASP, from a semilocal warm-up, 4 runs (159 to 160 atoms): 252 to 615 s each on 16 vCPUs (AMD EPYC, Intel Xeon).", "HSE06 single point without a core hole, in VASP, from a semilocal warm-up, 3 runs (159 to 160 atoms): 359 to 704 s each on 16 vCPUs (Intel Xeon).", "HSE06 single point with a core hole, in VASP, from a semilocal warm-up, 6 runs (159 to 160 atoms): 383 to 759 s each on 16 vCPUs (AMD EPYC).", "PBEsol single points without a core hole and with each, in VASP, from a semilocal warm-up, 4 runs (159 to 160 atoms): 89 to 286 s each on 16 vCPUs (AMD EPYC, Intel Xeon).", "PBEsol single point without a core hole, in VASP, from a semilocal warm-up (160 atoms): 59 s on 16 vCPUs (Intel Xeon)."]}